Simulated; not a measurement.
{"formula": "CdCN2", "space_group": "R-3m", "property": "point defect", "of": {"defect": "Cd on N's site"}, "method": {"name": "HSE06 supercell at one k-point, with the atoms held where r²SCAN left them after a search in PBEsol, and corrected for its size", "program": "VASP 6.6.1, with our DFT code for the band gap and the permittivities, and pydefect 0.10.1 for the correction", "known_error": "This sort of defect wasn't checked systematically, but donors' levels deeper than 0.1 eV were 0.3 eV from measured ones on average, and anion vacancies' 0.5 eV."}, "notes": ["Charges from +3 to −3 were calculated, in a supercell of 64 atoms whose images lie 9.5 Å apart. There, at one mean-value k-point, away from Γ, VASP relaxed 21 defect structures with PBEsol, and then, with r²SCAN, the best at each charge that the defect held. A relaxation stops, often at its first step in the second functional, once it is predicted to gain under 4 meV more in the first or 8 meV in the second, and that gain is counted. One that runs out of steps may have up to 50 meV left. The size correction (after Kumagai and Oba) uses a static permittivity of 8.1 to 16.9 by axis.", "The remaining notes are on the crystal's structure and ground state.", "The gap in r²SCAN is typically 20 to 30% too narrow, by our tests."], "caution": "Some of these results are doubtful; see the notes after them.", "structure": {"cell": {"a": 3.547, "c": 14.549}, "sites": [["Cd", "3a", 0, 0, 0], ["C", "3b", 0, 0, 0.5], ["N", "6c", 0, 0, 0.4156]], "relaxed_in": "r²SCAN", "starting_structure": "a measured one from the Crystallography Open Database"}, "values": {"host_band_gap_eV": 3.63, "stable_charges": [3, 1, 0, -1], "further_charges_may_be_stable": true, "transition_levels": [{"charges": "+3/+1", "above_valence_band_eV": 1.0, "below_conduction_band_eV": 2.63}, {"charges": "+1/0", "above_valence_band_eV": 2.09, "below_conduction_band_eV": 1.54}, {"charges": "0/-1", "above_valence_band_eV": 2.17, "below_conduction_band_eV": 1.46}]}, "ground_state": {"method": "r²SCAN", "program": "our DFT code", "energy_above_hull_meV_per_atom": 0, "magnetic_order": "none"}, "notes_on_the_results": {"notes": ["VASP then ran HSE06 on seven of the defect's structures and on the perfect cell, with the atoms held. Those are the states that were stable in r²SCAN or might become so, and the hybrid hasn't tested any other charge. The valence-band top is the perfect cell's highest level, moved by r²SCAN's step from its k-point to the true top, and the gap of 3.6 eV is HSE06's by our DFT code.", "As the Fermi level rises through the gap, the defect's charge goes from +3 to +1, then 0, then −1. (+3/+1) lies 1.00 eV above the valence-band top and 2.63 eV below the conduction-band bottom. It takes more than one electron at once (negative U), and there the charge +2 lies 0.40 eV higher. (+1/0) lies 2.09 eV above the valence-band top and 1.54 eV below the conduction-band bottom. (0/−1) lies 2.17 eV above the valence-band top and 1.46 eV below the conduction-band bottom.", "Counting from the valence-band top, the study from r²SCAN's energies, in the same gap, has (+3/+1) at 0.87 eV; (+1/0) at 2.00 eV; (0/−1) at 2.15 eV; (−1/−3) at 3.58 eV.", "At a charge of −1, it has 3 N at 2.56 to 2.80 Å, 3 C at 2.61 to 2.87 Å and 3 Cd at 2.63 to 2.78 Å, where N had 1 C at 1.23 Å, 2 Cd at 2.37 Å and 1 N at 2.46 Å, and lies 1.7 Å off the site, and one N atom has moved 2.0 Å off its site. At a charge of 0, with one unpaired electron and 48% of the atoms' spin on four Cd, it has 3 N at 2.50 to 2.83 Å, 3 C at 2.60 to 2.84 Å and 3 Cd at 2.67 to 2.88 Å, where N had 1 C at 1.23 Å, 2 Cd at 2.37 Å and 1 N at 2.46 Å, and lies 1.7 Å off the site, and one N atom has moved 2.0 Å off its site. At a charge of +1, it has 1 C at 2.23 Å, 1 N at 2.36 Å and 3 Cd at 2.69 to 2.73 Å, where N had 1 C at 1.23 Å, 3 Cd at 2.37 Å and 1 N at 2.46 Å, and lies 0.3 Å off the site, and one C atom has moved 1.3 Å away from the defect's site. At a charge of +3, it has 1 C at 2.20 Å, 3 N at 2.23 Å and 3 Cd at 2.65 to 2.68 Å, where N had 1 C at 1.23 Å and 3 Cd at 2.37 Å, and lies 1.3 Å off the site.", "At a charge of −2, HSE06 leaves a force of 1.2 eV/Å, net of any in the perfect cell, on an atom of a localised state that misses being stable by 0.15 eV, so that state might gain up to some tenths of an eV by relaxing.", "No charge more positive than +3 was calculated, though it may reach one, so a level may be missing. Only the nearest neighbours are listed, so longer bonds may be left out.", "The charge 0 is stable by only 0.04 eV, which is within this method's error, so it may not be stable at all. HSE06 often makes so wide a gap too narrow, by a few tenths of an eV or, in the widest, by over 2 eV, so levels may lie further from one edge or both than is given, and one just inside the true gap may be missed."]}, "run_times": {"this_property": ["Our DFT code, r²SCAN single point (4 atoms, 196 k-points): 4 s on 4 vCPUs (AMD EPYC).", "Our DFT code, HSE06 single point with band energies (4 atoms, 196 k-points, bands at 2 k-points): 13 s on 16 vCPUs (AMD EPYC).", "Our DFT code, r²SCAN single point with band energies (4 atoms, 320 k-points, bands at 4 k-points): 4 s on 4 vCPUs (AMD EPYC).", "Our DFT code, r²SCAN DFPT Γ-point phonons, permittivity and Born charges with their ground state (4 atoms, 320 k-points, further k-points of its own for the field's response): 14 s on 4 vCPUs (AMD EPYC).", "pydefect, finite-size charge corrections, 30 runs: 2 to 4 s each on 4 vCPUs, summing to 84 s.", "Its runs, timed or not, include those on the perfect crystal, and the semilocal search for the defect's structures."]}}